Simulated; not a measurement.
{"formula": "La6IrIn2", "space_group": "P-62m", "property": "orbital make-up of the electronic states", "method": {"name": "r²SCAN, with Löwdin's projections of the states", "program": "our DFT code", "known_error": "In our tests on 61 crystals, our DFT code and VASP agreed within 0.05 eV on a centre and 1 point on a share nine times in ten, but another choice of orbitals often changes a share by 10 to 60% of itself, and typically moves a centre by 0.1 eV, or by 0.3 for an early metal's d and 0.7 for a metal's p."}, "notes": ["Our DFT code projects the states on free atoms' orbitals, made orthogonal by Löwdin's method, and our own script averages over energy, so counts and shares are approximate.", "A shell's centre is the mean energy of the middle 80% of its filled states, over all its element's atoms, and its marks are the means around their 10% and 90% points. Its count includes its share of the bonds, so a formally empty shell has one too.", "Energies are from the Fermi level, and states are counted down to −12 eV, or −17 for La 5d, In 5s and In 5p. A shell may have gaps between its marks, so its centre is a mean and needn't be a level. Weight in a distant band can pull a mark far out, and the centre too.", "Densities of states are of both spins, and are converged to about 5%, except beside narrow peaks and in dips. Those at the Fermi level are averaged over about 0.1 eV, so beside a steep edge they take in its tail.", "The rest of the states lies in shells that aren't named, such as most elements' outer s, or in no orbital, as between the atoms. Most metals' empty p shells aren't projected on, so their neighbours' counts and shares take in part of that weight.", "The d shell of La is wide enough to take in part of the neighbours' states, so its weight in the filled states and at the Fermi level can be too high.", "The f shell of La is empty in the free atom, so its count is mixed in from other states, and its weight in the filled states and at the Fermi level depends much on the projection.", "These states are calculated without spin–orbit coupling, which would split In 5p and Ir 5d."], "caution": "The crystal's structure or ground state is in some doubt; see the notes after the results.", "values": {"filled_shells": {"La 5d": {"electrons_per_atom": 2.2, "centre_eV": -1.39, "lower_mark_eV": -3.9, "upper_mark_eV": -0.2}, "La 4f": {"electrons_per_atom": 0.1, "centre_eV": -1.24, "lower_mark_eV": -3.1, "upper_mark_eV": -0.1}, "Ir 5d": {"electrons_per_atom": 7.9, "centre_eV": -2.7, "lower_mark_eV": -3.1, "upper_mark_eV": -1.9}, "In 5s": {"electrons_per_atom": 1.2, "centre_eV": -5.19, "lower_mark_eV": -5.8, "upper_mark_eV": -3.8}, "In 5p": {"electrons_per_atom": 2.1, "centre_eV": -1.18, "lower_mark_eV": -2.4, "upper_mark_eV": -0.3}}, "states_at_the_fermi_level_per_eV_per_atom": 1.09, "mean_states_per_eV_per_atom_in_ranges_from_the_fermi_level": {"−1.5 to 0 eV": 0.97, "−0.3 to 0 eV": 1.07, "0 to 0.3 eV": 0.98, "0 to 1.5 eV": 1.2}, "shares_at_the_fermi_level_percent": {"La 5d": 67, "In 5p": 12, "La 4f": 7, "Ir 5d": 2, "In 5s": 1, "the rest": 10}, "states_at_the_fermi_level_per_eV_per_atom_of_its_element": {"La 5d": 1.1, "La 4f": 0.11, "Ir 5d": 0.23, "In 5s": 0.046, "In 5p": 0.59}}, "structure": {"cell": {"a": 9.153, "c": 3.985}, "sites": [["La", "3f", 0.4011, 0, 0], ["La", "3g", 0.7651, 0, 0.5], ["Ir", "1a", 0, 0, 0], ["In", "2d", "1/3", "2/3", 0.5]], "relaxed_in": "r²SCAN", "starting_structure": "a calculated one from the Alexandria database"}, "ground_state": {"method": "r²SCAN", "program": "our DFT code", "energy_above_hull_meV_per_atom": 50, "magnetic_order": "ferrimagnetic", "kind_of_order_is_decided_in_this_method": false}, "notes_on_the_results": {"notes": ["Within 1.5 eV of the Fermi level the density of states, per eV and atom and averaged over about 0.1 eV, is highest (1.80) at the upper end of that range. Within 1.5 eV of the Fermi level it is lowest (0.64) at −0.90 eV.", "The remaining notes are on the crystal's structure and ground state.", "The magnetic order is undecided, since the lowest states are too close to rank with confidence. DFT often gives a metal weak moments that the real one lacks, so this one's may not be real.", "In its magnetic order, a distortion shifts atoms by up to 0.04 Å, which is averaged out in the structure that is given."]}, "run_times": {"this_property": ["Our DFT code, r²SCAN single point with density of states, 2 runs (9 atoms, 225 k-points, 1,377-point k-mesh for the density of states, spin-polarised): 2.6 to 3.3 min each on 16 vCPUs (AMD EPYC)."]}}